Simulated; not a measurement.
{"formula": "C18H13Cl2NO3", "space_group": "P-1", "property": "electric field gradients and quadrupole couplings", "method": {"name": "r²SCAN+rVV10", "program": "dft", "known_error": "In our tests on 74 crystals, 83 quadrupole couplings of various elements lay typically 10% from the measured ones, and within 25% four times in five, though small ones can be far off."}, "notes": ["The gradients are for atoms at rest. Vzz is the tensor's principal value of largest size. A coupling is the size of eQVzz/h, for the isotope's tabulated quadrupole moment Q (Stone, IAEA, INDC(NDS)-0833, 2021). A site's number counts its element's sites in the structure's order.", "Our tests had no ²H, and no ¹⁴N in a molecule. Where water or a CH₃, NH₃ or NH₄ group turns, a measured coupling is an average, and can be far smaller.", "The remaining notes are on the crystal's structure and ground state.", "In a crystal of molecules, the gap in r²SCAN+rVV10 was typically 35 to 45% narrower than by G₀W₀ in our tests."], "caution": "Some of these results are doubtful; see the notes after them.", "values": {"sites": {"C1": {"Vzz_1e21_V_per_m2": 2.04, "asymmetry": 0.17}, "C2": {"Vzz_1e21_V_per_m2": 2.45, "asymmetry": 0.29}, "C3": {"Vzz_1e21_V_per_m2": 0.79, "asymmetry": 0.42}, "C4": {"Vzz_1e21_V_per_m2": -3.41, "asymmetry": 0.67}, "C5": {"Vzz_1e21_V_per_m2": 5.19, "asymmetry": 0.07}, "C6": {"Vzz_1e21_V_per_m2": 1.98, "asymmetry": 0.79}, "C7": {"Vzz_1e21_V_per_m2": -3.4, "asymmetry": 0.59}, "C8": {"Vzz_1e21_V_per_m2": -3.19, "asymmetry": 0.78}, "C9": {"Vzz_1e21_V_per_m2": 2.47, "asymmetry": 0.24}, "C10": {"Vzz_1e21_V_per_m2": 3.04, "asymmetry": 0.96}, "C11": {"Vzz_1e21_V_per_m2": -1.09, "asymmetry": 0.18}, "C12": {"Vzz_1e21_V_per_m2": -3.29, "asymmetry": 0.62}, "C13": {"Vzz_1e21_V_per_m2": 2.06, "asymmetry": 0.91}, "C14": {"Vzz_1e21_V_per_m2": 3.02, "asymmetry": 0.19}, "C15": {"Vzz_1e21_V_per_m2": 2.93, "asymmetry": 0.19}, "C16": {"Vzz_1e21_V_per_m2": 3.19, "asymmetry": 0.12}, "C17": {"Vzz_1e21_V_per_m2": 3.38, "asymmetry": 0.07}, "C18": {"Vzz_1e21_V_per_m2": 2.91, "asymmetry": 0.19}, "H1": {"Vzz_1e21_V_per_m2": 2.65, "asymmetry": 0.08, "isotope": "2H", "quadrupole_coupling_size_MHz": 0.183, "highest_NQR_line_MHz": 0.141}, "H2": {"Vzz_1e21_V_per_m2": 2.85, "asymmetry": 0.04, "isotope": "2H", "quadrupole_coupling_size_MHz": 0.197, "highest_NQR_line_MHz": 0.149}, "H3": {"Vzz_1e21_V_per_m2": 2.88, "asymmetry": 0.07, "isotope": "2H", "quadrupole_coupling_size_MHz": 0.199, "highest_NQR_line_MHz": 0.153}, "H4": {"Vzz_1e21_V_per_m2": 2.8, "asymmetry": 0.09, "isotope": "2H", "quadrupole_coupling_size_MHz": 0.194, "highest_NQR_line_MHz": 0.15}, "H5": {"Vzz_1e21_V_per_m2": 2.83, "asymmetry": 0.03, "isotope": "2H", "quadrupole_coupling_size_MHz": 0.196, "highest_NQR_line_MHz": 0.148}, "H6": {"Vzz_1e21_V_per_m2": 2.82, "asymmetry": 0.03, "isotope": "2H", "quadrupole_coupling_size_MHz": 0.195, "highest_NQR_line_MHz": 0.147}, "H7": {"Vzz_1e21_V_per_m2": 2.7, "asymmetry": 0.08, "isotope": "2H", "quadrupole_coupling_size_MHz": 0.187, "highest_NQR_line_MHz": 0.144}, "H8": {"Vzz_1e21_V_per_m2": 2.83, "asymmetry": 0.08, "isotope": "2H", "quadrupole_coupling_size_MHz": 0.196, "highest_NQR_line_MHz": 0.151}, "H9": {"Vzz_1e21_V_per_m2": 2.87, "asymmetry": 0.04, "isotope": "2H", "quadrupole_coupling_size_MHz": 0.198, "highest_NQR_line_MHz": 0.151}, "H10": {"Vzz_1e21_V_per_m2": 2.86, "asymmetry": 0.06, "isotope": "2H", "quadrupole_coupling_size_MHz": 0.197, "highest_NQR_line_MHz": 0.151}, "H11": {"Vzz_1e21_V_per_m2": 2.86, "asymmetry": 0.05, "isotope": "2H", "quadrupole_coupling_size_MHz": 0.198, "highest_NQR_line_MHz": 0.151}, "H12": {"Vzz_1e21_V_per_m2": 2.88, "asymmetry": 0.06, "isotope": "2H", "quadrupole_coupling_size_MHz": 0.199, "highest_NQR_line_MHz": 0.152}, "H13": {"Vzz_1e21_V_per_m2": 2.87, "asymmetry": 0.04, "isotope": "2H", "quadrupole_coupling_size_MHz": 0.198, "highest_NQR_line_MHz": 0.151}, "O1": {"Vzz_1e21_V_per_m2": 15.2, "asymmetry": 0.34, "isotope": "17O", "quadrupole_coupling_size_MHz": 9.4, "highest_NQR_line_MHz": 2.76}, "O2": {"Vzz_1e21_V_per_m2": 13.4, "asymmetry": 0.07, "isotope": "17O", "quadrupole_coupling_size_MHz": 8.29, "highest_NQR_line_MHz": 2.48}, "O3": {"Vzz_1e21_V_per_m2": -15.0, "asymmetry": 0.02, "isotope": "17O", "quadrupole_coupling_size_MHz": 9.29, "highest_NQR_line_MHz": 2.79}, "N": {"Vzz_1e21_V_per_m2": -8.15, "asymmetry": 0.01, "isotope": "14N", "quadrupole_coupling_size_MHz": 4.03, "highest_NQR_line_MHz": 3.03}, "Cl1": {"Vzz_1e21_V_per_m2": 35.9, "asymmetry": 0.12, "Vzz_axis": "towards a neighbouring C", "isotope": "35Cl", "quadrupole_coupling_size_MHz": 71.0, "highest_NQR_line_MHz": 35.6}, "Cl2": {"Vzz_1e21_V_per_m2": 35.6, "asymmetry": 0.11, "Vzz_axis": "towards a neighbouring C", "isotope": "35Cl", "quadrupole_coupling_size_MHz": 70.3, "highest_NQR_line_MHz": 35.2}}}, "structure": {"cell": {"a": 7.085, "b": 9.224, "c": 13.114, "alpha": 108.39, "beta": 91.65, "gamma": 108.6}, "sites": [["C", "2i", 0.0209, 0.1408, 0.418], ["C", "2i", 0.0192, 0.9666, 0.2345], ["C", "2i", 0.0124, 0.4516, 0.7314], ["C", "2i", 0.0944, 0.034, 0.3443], ["C", "2i", 0.0909, 0.5312, 0.8506], ["C", "2i", 0.1326, 0.9886, 0.8032], ["C", "2i", 0.1343, 0.8209, 0.6216], ["C", "2i", 0.2063, 0.0458, 0.9184], ["C", "2i", 0.213, 0.8844, 0.7307], ["C", "2i", 0.2245, 0.8037, 0.9732], ["C", "2i", 0.2534, 0.9748, 0.9886], ["C", "2i", 0.3198, 0.2251, 0.0803], ["C", "2i", 0.3873, 0.3853, 0.1627], ["C", "2i", 0.404, 0.5243, 0.1368], ["C", "2i", 0.4451, 0.4005, 0.2698], ["C", "2i", 0.4569, 0.3078, 0.6776], ["C", "2i", 0.4812, 0.6769, 0.2167], ["C", "2i", 0.4767, 0.4463, 0.6512], ["H", "2i", -0.0171, 0.4854, 0.9007], ["H", "2i", 0.0172, 0.6789, 0.2929], ["H", "2i", 0.0818, 0.1925, 0.5034], ["H", "2i", 0.0846, 0.8876, 0.1793], ["H", "2i", 0.1275, 0.5306, 0.2873], ["H", "2i", 0.1218, 0.5013, 0.6835], ["H", "2i", 0.2328, 0.5175, 0.8714], ["H", "2i", 0.3353, 0.8548, 0.7598], ["H", "2i", 0.3576, 0.5139, 0.0546], ["H", "2i", 0.3963, 0.1881, 0.6155], ["H", "2i", 0.4294, 0.2919, 0.2894], ["H", "2i", 0.4296, 0.4347, 0.5686], ["H", "2i", 0.4895, 0.7831, 0.196], ["O", "2i", 0.1249, 0.7035, 0.8758], ["O", "2i", 0.2456, 0.2059, 0.9775], ["O", "2i", 0.2814, 0.76, 0.0429], ["N", "2i", 0.3271, 0.0912, 0.0901], ["Cl", "2i", 0.23, 0.689, 0.5317], ["Cl", "2i", 0.2924, 0.9878, 0.3906]], "relaxed_in": "r²SCAN+rVV10", "starting_structure": "a measured one from the Crystallography Open Database"}, "ground_state": {"method": "r²SCAN+rVV10", "program": "dft", "energy_above_hull_meV_per_atom": 272, "magnetic_order": "none"}, "notes_on_the_results": {"notes": ["By Löwdin's projections, Cl1's p orbital along the axis of Vzz holds 1.26 electrons, and the two across it 1.93 each on average; Cl2's p orbital along the axis of Vzz holds 1.27 electrons, and the two across it 1.93 each on average. These counts move charge from anions to cations, so they compare only between sites with like neighbours, and to about 0.03 electron. In our tests such counts followed large changes of a gradient, but not always those of about 10%.", "Where the asymmetry is near 1, Vzz's sign and axis say little.", "The remaining notes are on the crystal's structure and ground state.", "Its volume ends 8% smaller than in the measured structure from which it began. The calculation leaves out thermal and zero-point expansion."]}, "run_times": {"this_property": ["r²SCAN+rVV10 single point with electric field gradients (74 atoms, 64 k-points): 30 s on 16 vCPUs (AMD EPYC).", "r²SCAN+rVV10 single point (74 atoms, 64 k-points): 87 s on 16 vCPUs (Intel Xeon).", "Together these used 31 vCPU-minutes."]}}